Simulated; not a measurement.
{"formula": "Mg6PdGa", "space_group": "I4/mmm", "property": "optical response and colour of a metal", "method": {"name": "r²SCAN", "program": "dft", "known_error": "In our tests on 21 metals, its reflectance near 633 nm missed the measured one by 4 percentage points in the median, but by 19 to 28 in copper, TiN and AuAl₂, and in an earlier test by 38 in VN."}, "notes": ["The spectrum is that of independent particles, without local fields or spin–orbit coupling. The free electrons' damping isn't calculated, but taken as 0.1 eV. The transitions between bands are smeared by 0.1 eV, and their lifetimes, which would smooth peaks and dips, are left out.", "A reflectance is a flat surface's at normal incidence, and the colour is that of its mirror reflection in daylight. They and ε are means over polarisations. The film is free-standing and has that mean ε, and the sunlight is AM1.5G. The sphere is far smaller than the wavelength, and a value for a range is a mean over photon energy.", "The lowest plasmon is taken as the first energy at which ε₁ rises through zero with an ε₂ under 2, or under 5 if that zero is sharp. The strongest peak of energy loss can lie far higher. Over 8 eV ε₁ often grazes zero, so the plasmon can be many eV wide, and another zero could have counted. Its energy hasn't been tested against measurement."], "values": {"unscreened_plasma_energy_of_free_electrons_eV": 6.45, "least_unscreened_plasma_energy_over_polarisations_eV": 5.83, "polarisation_of_plasmon_and_onset": "across c", "lowest_plasmon_eV": 11.71, "interband_onset_eV": null, "reflectance_percent": {"450 nm": 82, "550 nm": 82, "633 nm": 82, "650 nm": 82}, "permittivity_at_633_nm": {"ε1": -28, "ε2": 19}, "interband_ε2": {"0.5 eV": 77, "0.75 eV": 75, "1 eV": 52, "1.25 eV": 43, "1.5 eV": 38, "2 eV": 18, "3 eV": 5.1, "5 eV": 2.3}, "plasmonic_quality_−ε1/ε2_at_633_nm": 1.5, "colour_CIELAB": {"L*": 93, "a*": 0, "b*": 0, "C*": 0}, "sunlight_absorbed_by_an_opaque_piece_percent": 19, "daylight_through_a_10_nm_film_percent": 19, "width_of_hyperbolic_range_eV": 0.0, "absorption_of_a_small_sphere_in_water_um2_per_um3": {"400 to 700 nm": 8.6, "700 to 1350 nm": 2.3}, "mean_interband_ε2_from_800_to_2500_nm": 57}, "structure": {"cell": {"a": 4.603, "c": 14.801}, "sites": [["Mg", "4e", 0, 0, 0.2476], ["Mg", "8g", 0, 0.5, 0.1067], ["Pd", "2a", 0, 0, 0], ["Ga", "2b", 0, 0, 0.5]], "relaxed_in": "r²SCAN", "starting_structure": "a calculated one from the Alexandria database"}, "ground_state": {"method": "r²SCAN", "program": "dft", "energy_above_hull_meV_per_atom": 60, "magnetic_order": "none"}, "notes_on_the_results": {"notes": ["The free electrons' plasma energy is 6.45 eV (6.7 across c and 5.8 along c). The plasmon is given for light polarised across c, where the crystal conducts best. With the transitions between bands, the lowest plasmon lies at 11.71 eV, where that polarisation's ε₁ rises through zero and ε₂, with the free electrons' part, is 0.36.", "For light polarised across c, the ε₂ of the transitions between bands is already over 1 at 0.3 eV, the lowest energy that is looked at, so no onset is given. A clear window, in which it stays under 1 just above the plasmon, is looked for only where the plasmon lies under 5 eV.", "At 633 nm, depending on the polarisation, it reflects 81% across c and 84% along c, a contrast of 4 points by the unrounded values.", "The absorption of a small sphere of it in water has no strong, clear peak between 0.5 and 5 eV, but rises to 220 μm² per μm³ by 5 eV. The sphere's plasmon needs ε₁ near −3.5 and a small ε₂."]}, "run_times": {"this_property": ["r²SCAN single point with independent-particle optics (8 atoms, 400 k-points, 200-point k-mesh for the optics, 98 bands, k·p interpolation between the k-points): 52 s on 4 vCPUs (Intel Xeon)."]}}